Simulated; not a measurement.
{"film": "amorphous In–Ga–Zn oxide (In:Ga:Zn = 5:1:3)", "defect": "one added H", "method": "Plane-wave PAW DFT in VASP 6.6.1, with the potentials In_d, Ga_d_GW, Zn, O and H, at 450 eV, in a periodic amorphous cell of about 72 metal atoms, made self-consistent at the one k-point (¼, ¼, ¼). Each run begins with a rough one in PBEsol, which in a charged cell gives a BRMIX warning, as it starts from neutral atoms. Every run is a single point at a structure that r²SCAN relaxed in our DFT code, in a cell that a learned potential had quenched. A defect's structure is a minimum from a search about one site. It needn't be the lowest there, nor its charge the stable one. The cell has one defect for about 100 O, and a uniform background cancels any charge. Its O are matched to the perfect film's by the least movement, which also names any vacant site, and a distance from the defect is from the nearest of that site and its H. r²SCAN and LAK are meta-GGAs, and HSE06 is a screened hybrid. A shift is a core electron's binding energy, as XPS sees it, less its element's mean in the perfect cell. An initial-state shift has no hole, and is that of the depth of r²SCAN's 1s level, for the metals too. A shift with the hole comes from the cost in total energy of taking an electron from one atom's O 1s, In 3d, Ga 2p or Zn 2p shell and out of the cell, while the valence electrons relax, without spin, and the atoms and the other core electrons are held. That cost less the 1s level's depth is set against its mean over eight O, or two atoms of that metal, drawn at random from the perfect cell, and the difference is added to the initial-state shift. A defect's cell is aligned with the perfect one on the levels of the half of the atoms that lie furthest from the defect. The atoms described are any hydroxyl's O, the nearest metal to any H on metal and, where electrons are trapped, the nearby metal or pair of metals whose spheres gain most s electrons in r²SCAN. Beside an H, those must also match the metals that hold the electrons in our DFT code. If that leaves no O or no metal, the most changed one is added, which is that within 4 Å whose 1s level the defect moves most, up or down. In, Ga and Zn count as bonded to O within 2.65, 2.35 and 2.5 Å, and to H within 2.45, 2.2 and 2.25, and H to O within 1.3.", "film's_making": "The film is modelled by 6 cubic, periodic and stoichiometric cells of 168 atoms, with no surface and no hydrogen of their own. A learned potential cooled each from a melt, at 10 K/ps from 1,900 to 700 K, at no pressure. 2 more of this film's cells were dropped for beginning to crystallise. r²SCAN relaxed the cells to zero pressure, though a cube keeps a shear stress of about 1 GPa, and aged them: it put a vacancy (neutral, and +2) or a proton at each O, or a hydride beside each metal atom, relaxed, undid that and relaxed again, and kept any form that was over 0.04 eV lower with no O–O or metal–metal bond. A wider search can still find lower ones. A sputtered or ALD film isn't made so, and its structure may differ.", "known_errors": "An initial-state shift can have the wrong sign beside a defect: in our first 450 or so defects, r²SCAN's hole added 0.4 to 1.0 eV at a hydroxyl, and took 0.3 to 1.0 eV from a metal with trapped electrons, 0.2 ± 0.1 from a hydride's metal and 0.1 ± 0.2 from an O beside a vacancy. Beside a charged defect that was alone, with no free carriers, the shifts would be roughly 0.2 eV higher for each positive charge and lower for each negative one, which can be 100% of them, and that isn't added. The few drawn atoms leave the zero of the shifts with a hole unsure by about 0.04 eV, or 8% of a shift of 0.5 eV. In five defects' cells, a cutoff of 600 eV or four k-points moved r²SCAN's shifts by at most 0.01 eV, or 2% of their mean size. Between gases, such shifts were within about 5% of those of PySCF with all electrons, though each metal had only two or three gases. No larger cell was tried, and no second code has repeated a film.", "lab_check": "Against hydroxyls' measured O 1s shifts in eight crystalline hydroxides and oxyhydroxides, r²SCAN's were 14% (0.16 eV) off on average, mostly too small, which passes our bar of 25%. LAK's and HSE06's were 12% off. In amorphous InGaZnO₄, ZnGa₂O₄ and ZnAl₂O₄, seven separations of O 1s from a metal's line, less the same in that metal's own oxide, were 92% (0.23 eV) off in r²SCAN, which misses that bar, though the sources themselves scatter by 0.1 to 0.3 eV. The shifts of metal–metal bonds in GaSe and InSe had the right sign and were 33% too small, but are too few for a test. No shift at a vacancy or a hydride was checked.", "series": "XPS shifts: added H atoms in amorphous In–Ga–Zn oxide (In:Ga:Zn = 5:1:3)", "cell": {"name": "cell 2, site 135", "atoms_with_no_defect": "In40 Ga8 Zn24 O96", "side_Å": 12.97, "film's_density_g/cm³": 6.31}, "charge": "−1", "hydrogen_is": "H on metal", "atoms_within_4_Å_of_the_defect_or_described_below,_by_their_numbers_in_this_cell,_xyz_in_Å": "H 168: 0.00 0.00 0.00; In 27: 0.56 -1.50 -0.83; In 15: -2.20 0.36 -0.52; In 10: 0.28 1.49 1.89; O 157: -1.45 1.81 0.76; O 135: -1.76 -1.66 -1.03; Zn 65: 0.40 2.36 -1.31; O 110: 2.57 -0.59 -0.86; O 98: 1.58 2.27 0.34; O 124: 1.88 0.20 2.22; O 111: -1.29 1.61 -2.07; O 79: -1.03 -2.08 1.95; O 126: -0.02 -1.13 -2.92; O 107: 1.42 -2.83 0.62; O 134: -3.08 -0.54 1.21; In 3: 3.21 0.86 0.69; Zn 50: -1.89 -0.68 2.96; Zn 68: -1.03 0.41 -3.56; In 1: -2.61 -2.63 0.64; O 91: 1.92 1.99 -2.59; O 142: -0.86 0.87 3.60; Zn 70: 3.20 -2.05 0.41; Ga 40: 0.41 -3.20 2.11; Zn 69: 2.93 0.20 -2.58", "about_this_form": ["This form came from a search for H on metal, which usually isn't the lowest at this charge: in r²SCAN a hydroxyl beside a metal–metal bond is often lower.", "The film doesn't go back once this defect is undone, so its changes include a lasting rearrangement."], "atoms": [{"line": "O 1s of atom 157", "is": "the most changed O within 4 Å", "neighbours_(and_how_many_O_each_metal_has)": "Ga at 1.94 Å (5 O), In at 2.07 Å (5 O), In at 2.09 Å (5 O)", "from_the_defect_Å": 2.44, "in_the_perfect_film": "In at 2.12 Å (5 O), In at 2.14 Å (5 O), In at 2.20 Å (6 O), Zn at 2.23 Å (5 O)", "moved_from_there_Å": 1.84, "initial-state_shift_in_r²SCAN_eV": -0.78, "of_which_the_change_from_the_perfect_film_eV": -0.63, "shift_with_the_hole_eV": {"r²SCAN": -0.79, "LAK": -0.84, "HSE06": -0.8}}, {"line": "In 3d of atom 27", "is": "the nearest metal to an H on metal", "neighbours": "O at 2.14, 2.20, 2.21, 2.29 and 2.34 Å; H at 1.81 Å; nearest metal Zn at 2.96 Å", "from_the_defect_Å": 1.81, "in_the_perfect_film": "O at 2.12, 2.17, 2.20, 2.20, 2.27 and 2.48 Å; nearest metal Zn at 2.99 Å", "moved_from_there_Å": 0.21, "initial-state_shift_in_r²SCAN_eV": 0.14, "of_which_the_change_from_the_perfect_film_eV": -0.1, "shift_with_the_hole_eV": {"r²SCAN": -0.05, "LAK": 0.0, "HSE06": -0.09}}], "other_atoms_within_4_Å": {"columns": "the atom (and its neighbours), its distance from the defect in Å, its initial-state shift in r²SCAN, and the change in that from the perfect film, in eV", "rows": ["In 15 (5 O and 1 H, was 5 O) 2.29 -0.26 -0.23", "In 10 (5 O and 1 H, was 5 O) 2.42 0.04 -0.07", "O 135 (In4) 2.63 0.10 -0.14", "Zn 65 (4 O, was 5 O) 2.73 -0.16 0.15", "O 110 (In2Zn2) 2.77 -0.02 -0.09", "O 98 (In2Zn2) 2.78 -0.14 0.22", "O 124 (In3) 2.92 -0.33 0.04", "O 111 (In2Zn2) 2.92 -0.07 -0.06", "O 79 (InGaZn) 3.03 -0.68 -0.04", "O 126 (In3Zn) 3.14 0.01 -0.04", "O 107 (InGaZn) 3.23 -0.15 -0.02", "O 134 (In3Zn) 3.36 -0.16 -0.26", "In 3 (6 O) 3.40 -0.21 0.07", "Zn 50 (4 O) 3.57 -0.14 -0.03", "Zn 68 (4 O) 3.73 -0.22 -0.09", "In 1 (5 O) 3.76 -0.23 -0.15", "O 91 (InZn3) 3.78 0.27 0.04", "O 142 (In2Zn2) 3.80 0.22 -0.17", "Zn 70 (4 O) 3.82 0.23 0.02", "Ga 40 (4 O) 3.85 -0.50 0.04", "Zn 69 (4 O) 3.91 0.16 0.03"]}, "initial-state_shifts_in_r²SCAN_of_the_cell's_96_O": {"mean_change_from_the_perfect_film_of_the_12_within_4_Å_eV": -0.1, "greatest_eV": {"here": 0.93, "at_the_same_sites_in_the_perfect_film": 1.08}, "number_over_+0.8_eV": {"here": 1, "at_the_same_sites_in_the_perfect_film": 2}}, "rough_addition_to_the_shifts_beside_the_defect_if_it_were_alone,_with_no_background_or_free_carriers,_as_a_point_charge_in_the_film's_calculated_static_permittivity_eV": -0.18, "mean_seconds_for_one_hole_on_16_vCPUs,_with_the_last_two_starting_from_r²SCAN's_orbitals": {"the start in PBEsol": 240, "r²SCAN": 432, "LAK": 497, "HSE06": 2504}, "run_times": ["r²SCAN ground state, with core levels and field gradients, in VASP, 2 runs (168 to 169 atoms): 593 to 653 s each on 16 vCPUs (AMD EPYC, Intel Xeon).", "single points with a core hole in r²SCAN, then LAK, then HSE06, in VASP, 2 runs (169 atoms): 3,626 to 3,725 s each on 16 vCPUs (AMD EPYC, Intel Xeon).", "LAK ground state, with core levels and field gradients, in VASP (169 atoms): 652 s on 16 vCPUs (Intel Xeon).", "HSE06 ground state, with core levels and field gradients, in VASP (169 atoms): 3,471 s on 16 vCPUs (AMD EPYC)."]}